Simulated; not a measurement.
{"formula": "MoRu5", "space_group": "Cm", "property": "orbital make-up of the electronic states", "method": {"name": "r²SCAN, with Löwdin's projections of the states", "program": "our DFT code", "known_error": "In our tests on 61 crystals, our DFT code and VASP agreed within 0.05 eV on a centre and 1 point on a share nine times in ten, but another choice of orbitals often changes a share by 10 to 60% of itself, and typically moves a centre by 0.1 eV, or by 0.3 for an early metal's d and 0.7 for a metal's p."}, "notes": ["Our DFT code projects the states on free atoms' orbitals, made orthogonal by Löwdin's method, and our own script averages over energy, so counts and shares are approximate.", "A shell's centre is the mean energy of the middle 80% of its filled states, over all its element's atoms, and its marks are the means around their 10% and 90% points. Its count includes its share of the bonds, so a formally empty shell has one too.", "Energies are from the Fermi level, and states are counted down to −12 eV, or −17 for Mo 4d. A shell may have gaps between its marks, so its centre is a mean and needn't be a level. Weight in a distant band can pull a mark far out, and the centre too.", "Densities of states are of both spins, and are converged to about 5%, except beside narrow peaks and in dips. Those at the Fermi level are averaged over about 0.1 eV, so beside a steep edge they take in its tail.", "The rest of the states lies in shells that aren't named, such as most elements' outer s, or in no orbital, as between the atoms. Most metals' empty p shells aren't projected on, so their neighbours' counts and shares take in part of that weight."], "structure": {"cell": {"a": 9.806, "b": 2.722, "c": 6.395, "beta": 103.61}, "sites": [["Mo", "2a", 0, 0, 0], ["Ru", "2a", 0.0546, 0, 0.6121], ["Ru", "2a", 0.3319, 0, 0.6672], ["Ru", "2a", 0.3874, 0, 0.2811], ["Ru", "2a", 0.668, 0, 0.3378], ["Ru", "2a", 0.7243, 0, 0.9467]], "relaxed_in": "r²SCAN", "starting_structure": "a calculated one from the Alexandria database"}, "values": {"filled_shells": {"Mo 4d": {"electrons_per_atom": 5.1, "centre_eV": -2.92, "lower_mark_eV": -5.5, "upper_mark_eV": -0.6}, "Ru 4d": {"electrons_per_atom": 7.2, "centre_eV": -3.09, "lower_mark_eV": -5.5, "upper_mark_eV": -0.8}}, "states_at_the_fermi_level_per_eV_per_atom": 0.81, "mean_states_per_eV_per_atom_in_ranges_from_the_fermi_level": {"−1.5 to 0 eV": 1.09, "−0.3 to 0 eV": 0.87, "0 to 0.3 eV": 0.77, "0 to 1.5 eV": 0.89}, "shares_at_the_fermi_level_percent": {"Ru 4d": 77, "Mo 4d": 15, "the rest": 8}, "states_at_the_fermi_level_per_eV_per_atom_of_its_element": {"Mo 4d": 0.73, "Ru 4d": 0.75}}, "ground_state": {"method": "r²SCAN", "program": "our DFT code", "energy_above_hull_meV_per_atom": 29, "magnetic_order": "none"}, "notes_on_the_results": {"notes": ["Within 1.5 eV of the Fermi level the density of states, per eV and atom and averaged over about 0.1 eV, is highest (1.51) at −1.30 eV. Within 1.5 eV of the Fermi level it is lowest (0.77) at +0.15 eV."]}, "run_times": {"this_property": ["Our DFT code, r²SCAN single point with density of states (6 atoms, 1,014 k-points, 6,875-point k-mesh for the density of states): 79 s on 16 vCPUs (AMD EPYC)."]}}